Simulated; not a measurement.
{"formula": "CmMo2O7F", "space_group": "P2/c", "property": "electric field gradients and quadrupole couplings", "method": {"name": "r²SCAN", "program": "dft", "known_error": "In our tests on 74 crystals, none a known magnet or with a U, 83 quadrupole couplings lay typically 10% from the measured ones, but small ones can be far off, and in four salts with nearly degenerate d orbitals Fe's Mössbauer splittings were mostly 1.6 to 3 times too large."}, "notes": ["The gradients are for atoms at rest. Vzz is the tensor's principal value of largest size. A coupling is the size of eQVzz/h, for the isotope's tabulated quadrupole moment Q (Stone, IAEA, INDC(NDS)-0833, 2021). A site's number counts its element's sites in the structure's order.", "Spin–orbit coupling is left out, which can move the gradients at and beside Cm. In our tests it moved some heavy elements' by next to nothing, and Bi's in Bi₂Se₃ by over half.", "The gradients are those of the magnetic state, whose order, uneven filling of the orbitals or slight distortion can give a site a gradient or an asymmetry that the structure's symmetry forbids. Where it makes a site's atoms differ, the largest is given. An NQR line leaves out the hyperfine field of that order, which would split it.", "The remaining notes are on the crystal's structure and ground state.", "Nearly all the compounds of Cm from which the hull is built are copies of like elements' compounds, so a missing competing phase is likelier than usual.", "The gap in r²SCAN is typically 20 to 30% too narrow, by our tests.", "With spin–orbit coupling a gap in r²SCAN is usually too narrow, so it needn't be nearer the real one than the gap without.", "r²SCAN can choose the wrong magnetic order, or give one to a crystal that really has none."], "caution": "Some of these results are doubtful; see the notes after them.", "values": {"sites": {"Cm": {"Vzz_1e21_V_per_m2": null}, "Mo": {"Vzz_1e21_V_per_m2": 12.1, "asymmetry": 0.54, "isotope": "95Mo", "quadrupole_coupling_size_MHz": 6.44, "highest_NQR_line_MHz": 1.84}, "O1": {"Vzz_1e21_V_per_m2": 6.97, "asymmetry": 0.24, "Vzz_axis": "at 21° to its shortest bond (to Mo)", "isotope": "17O", "quadrupole_coupling_size_MHz": 4.32, "highest_NQR_line_MHz": 1.28}, "O2": {"Vzz_1e21_V_per_m2": -3.89, "asymmetry": 0.58, "Vzz_axis": "at 87° to its shortest bond (to Mo)", "isotope": "17O", "quadrupole_coupling_size_MHz": 2.41, "highest_NQR_line_MHz": 0.683}, "O3": {"Vzz_1e21_V_per_m2": -3.42, "asymmetry": 0.81, "Vzz_axis": "along a", "isotope": "17O", "quadrupole_coupling_size_MHz": 2.12, "highest_NQR_line_MHz": 0.578}, "O4": {"Vzz_1e21_V_per_m2": -1.97, "asymmetry": 0.38, "Vzz_axis": "at 78° to its shortest bond (to Mo)", "isotope": "17O", "quadrupole_coupling_size_MHz": 1.22, "highest_NQR_line_MHz": 0.356}, "F": {"Vzz_1e21_V_per_m2": 3.22, "asymmetry": 0.01}}}, "structure": {"cell": {"a": 4.476, "b": 6.728, "c": 11.41, "beta": 90.69}, "sites": [["Cm", "2e", 0, 0.1928, 0.25], ["Mo", "4g", 0.1057, 0.3388, 0.5955], ["O", "2e", 0, 0.5591, 0.25], ["O", "4g", 0.0014, 0.3541, 0.4364], ["O", "4g", 0.0198, 0.0918, 0.6264], ["O", "4g", 0.4846, 0.3489, 0.5988], ["F", "2f", 0.5, 0.2048, 0.25]], "relaxed_in": "r²SCAN", "starting_structure": "a guess, made by putting other elements into another crystal's structure, with its cell estimated from like compounds, by learned potentials and a fit to DFT's volumes"}, "ground_state": {"method": "r²SCAN", "program": "dft", "energy_above_hull_meV_per_atom": 18, "magnetic_order": "antiferromagnetic"}, "notes_on_the_results": {"notes": ["In 10²¹ V/m², Vzz comes out as −11.0 (asymmetry 0.69) at Cm. That isn't given as a value, since the f shell may be partly filled, and this calculation can't be relied on for which of its orbitals are filled.", "By Löwdin's projections, O1's p orbital along the axis of Vzz holds 1.53 electrons, and the two across it 1.70 each on average; O2's p orbital along the axis of Vzz holds 1.72 electrons, and the two across it 1.60 each on average; O3's p orbital along the axis of Vzz holds 1.65 electrons, and the two across it 1.54 each on average. These counts move charge from anions to cations, so they compare only between sites with like neighbours, and to about 0.03 electron. In our tests an imbalance of under 0.2 electron followed the gradient poorly.", "Where the asymmetry is near 1, Vzz's sign and axis say little.", "The remaining notes are on the crystal's structure and ground state.", "The ground state's band edges weren't searched for again with spin–orbit coupling, so its gap with that may be too wide."]}, "run_times": {"this_property": ["r²SCAN single point with electric field gradients (44 atoms, 56 k-points, spin-polarised): 65 s on 16 vCPUs (Intel Xeon).", "r²SCAN single point (44 atoms, 56 k-points, spin-polarised): 77 s on 16 vCPUs (Intel Xeon).", "Together these used 38 vCPU-minutes."]}}